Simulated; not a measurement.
{"formula": "KCu4AsS4", "space_group": "P2_1", "property": "point defect", "of": {"defect": "Ba on K's site"}, "method": {"name": "HSE06 supercell at one k-point, with the atoms held where r²SCAN left them after a search in PBEsol, and corrected for its size", "program": "VASP 6.6.1, with our DFT code for the band gap and the permittivities, and pydefect 0.10.1 for the correction"}, "notes": ["Charges from +1 to −1 were calculated, in a supercell of 80 atoms whose images lie 12.1 Å apart. There, at one mean-value k-point, away from Γ, VASP relaxed eleven defect structures with PBEsol, and then, with r²SCAN, the best at each charge that the defect held. A relaxation stops, often at its first step in the second functional, once it is predicted to gain under 4 meV more in the first or 8 meV in the second, and that gain is counted. One that runs out of steps may have up to 50 meV left. The size correction (after Kumagai and Oba) uses a static permittivity of 9.0 to 13.6 by axis.", "This Ba has its usual valence at a charge of +1, so at −1 the last electrons may be trapped on the host's atoms beside it. Only the nearest neighbours are listed, so longer bonds may be left out.", "The remaining notes are on the crystal's structure and ground state.", "r²SCAN puts Cu's and Ag's filled d levels too high, so such a compound's gap is typically 0.6 to 1.1 eV too narrow, and can close."], "values": {"host_band_gap_eV": 2.25, "stable_charges": [1, -1], "transition_levels": [{"charges": "+1/-1", "above_valence_band_eV": 1.73, "below_conduction_band_eV": 0.52}]}, "structure": {"cell": {"a": 6.498, "b": 6.388, "c": 9.571, "beta": 102.97}, "sites": [["K", "2a", 0.1749, 0, 0.1363], ["Cu", "2a", 0.1347, 0.4907, 0.3889], ["Cu", "2a", 0.2065, 0.143, 0.5462], ["Cu", "2a", 0.4242, 0.1156, 0.8739], ["Cu", "2a", 0.48, 0.8543, 0.514], ["As", "2a", 0.3014, 0.6392, 0.7474], ["S", "2a", 0.0375, 0.4421, 0.6017], ["S", "2a", 0.1138, 0.9059, 0.8082], ["S", "2a", 0.3438, 0.4379, 0.9481], ["S", "2a", 0.4391, 0.622, 0.341]], "relaxed_in": "r²SCAN", "starting_structure": "a measured one from the Crystallography Open Database"}, "ground_state": {"method": "r²SCAN", "program": "our DFT code", "energy_above_hull_meV_per_atom": 21, "magnetic_order": "none"}, "notes_on_the_results": {"notes": ["VASP then ran HSE06 on three of the defect's structures and on the perfect cell, with the atoms held. Those are the states that were stable in r²SCAN or might become so, and the hybrid hasn't tested any other charge. The valence-band top is the perfect cell's highest level, moved by r²SCAN's step from its k-point to the true top, and the gap of 2.2 eV is HSE06's by our DFT code.", "As the Fermi level rises through the gap, the defect's charge goes from +1 to −1. (+1/−1) lies 1.73 eV above the valence-band top and 0.52 eV below the conduction-band bottom. It takes more than one electron at once (negative U), and there the charge 0 lies 0.11 eV higher.", "Counting from the valence-band top, the study from r²SCAN's energies, in the same gap, has (+1/−1) at 1.69 eV.", "At a charge of +1, it has 7 S at 3.12 to 3.53 Å, 2 Cu at 3.34 to 3.60 Å and 2 As at 3.48 to 3.67 Å, where K had 7 S at 3.13 to 3.63 Å, 2 Cu at 3.36 to 3.60 Å and 2 As at 3.45 to 3.63 Å. At a charge of −1, it has 7 S at 3.03 to 3.62 Å, 1 Cu at 3.51 Å and 1 As at 3.63 Å, where K had 7 S at 3.13 to 3.63 Å, 2 Cu at 3.36 to 3.60 Å and 2 As at 3.45 to 3.63 Å (of which 1 Cu is now 3.86 Å away and 1 As is now 3.92 Å away), and one As atom has moved 0.8 Å away from the defect's site."], "on_the_method": {"known_error": "Twenty donors' levels were 0.13 eV from measured ones on average, but the eight deeper than 0.1 eV were 0.3 off and the worst 1.2."}}, "run_times": {"this_property": ["Our DFT code, r²SCAN single point (20 atoms, 24 k-points): 24 s on 4 vCPUs (AMD EPYC).", "Our DFT code, HSE06 single point with band energies (20 atoms, 48 k-points, bands at 4 k-points): 4.7 min on 32 vCPUs (AMD EPYC).", "Our DFT code, r²SCAN single point with band energies (20 atoms, 48 k-points, bands at 4 k-points): 16 s on 4 vCPUs (AMD EPYC).", "Our DFT code, r²SCAN DFPT Γ-point phonons, permittivity and Born charges with their ground state (20 atoms, 60 k-points, further k-points of its own for the field's response): 3.3 min on 16 vCPUs (AMD EPYC).", "pydefect, finite-size charge corrections, 20 runs: 2 to 5 s each on 4 vCPUs, summing to 59 s.", "Its runs, timed or not, include those on the perfect crystal, and the semilocal search for the defect's structures."]}}